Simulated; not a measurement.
{"formula": "InSiTe3", "space_group": "C2/m", "property": "point defect", "of": {"defect": "In vacancy"}, "method": {"name": "r²SCAN+rVV10 supercell at one k-point, searched from several starting structures in PBEsol, corrected for its size, and set against HSE06's band edges", "program": "VASP 6.6.1, with our DFT code for the band edges and the permittivity, and pydefect 0.10.1 for the correction"}, "notes": ["Charges from +3 to −3 were calculated, in a supercell of 50 atoms whose images lie 11.9 Å apart. There, at one mean-value k-point, away from Γ, VASP relaxed 28 defect structures with PBEsol, and then, with r²SCAN+rVV10, the best at each charge that the defect held. A relaxation stops, often at its first step in the second functional, once it is predicted to gain under 4 meV more in the first or 8 meV in the second, and that gain is counted. One that runs out of steps may have up to 50 meV left. The size correction (after Kumagai and Oba) uses a static permittivity of 8 to 20 by axis.", "Two or more of the vacancy's holes can bond the anions around it in many ways, and the search began from few of those. In our tests on cations' vacancies a wider one lowered some states by over 1 eV, and changed the stable charges of 25 of 38, mostly by adding a positive one low in the gap. So at the charges that hold that many holes the energy may be too high, and a stable charge or a level may be missing or wrong.", "The remaining notes are on the crystal's structure and ground state.", "Without spin–orbit coupling, a narrow gap in r²SCAN+rVV10 of a compound of Sb, Te, Hg or Tl can be too wide as well as too narrow.", "With spin–orbit coupling a gap in r²SCAN+rVV10 is usually too narrow, so it needn't be nearer the real one than the gap without."], "caution": "Some of these results are doubtful; see the notes after them.", "structure": {"cell": {"a": 7.067, "b": 12.245, "c": 7.675, "beta": 107.58}, "sites": [["In", "4g", 0, 0.1669, 0], ["Si", "4i", 0.4477, 0, 0.8418], ["Te", "4i", 0.2461, 0, 0.2591], ["Te", "8j", 0.2449, 0.1696, 0.7413]], "relaxed_in": "r²SCAN+rVV10", "starting_structure": "a calculated one from the Alexandria database"}, "values": {"host_band_gap_eV": 1.1, "stable_charges": [2, 1, -2, -3], "further_charges_may_be_stable": true, "transition_levels": [{"charges": "+2/+1", "above_valence_band_eV": 0.18, "below_conduction_band_eV": 0.92}, {"charges": "+1/-2", "above_valence_band_eV": 0.52, "below_conduction_band_eV": 0.57}, {"charges": "-2/-3", "above_valence_band_eV": 0.84, "below_conduction_band_eV": 0.26}], "formation_energy_with_fermi_level_at_valence_band_top_eV": {"+3": 1.24, "+2": 1.15, "+1": 1.32, "0": 1.91, "-1": 2.52, "-2": 2.9, "-3": 3.73}, "formation_energy_with_fermi_level_in_mid_gap_eV": 1.8, "growth_for_these_energies": {"favours_the_defect": "most", "chemical_potentials_from_elements_at_0_K_eV": {"In": -1.23}, "in_equilibrium_with": ["elemental Te", "solid Si₂Te₃ from our own calculations"]}, "opposite_growth": {"chemical_potentials_from_elements_at_0_K_eV": {"In": -0.63}, "in_equilibrium_with": ["elemental Si", "solid In₂Te₃ from our own calculations"], "adds_to_formation_energy_eV": 0.6}, "unpaired_electrons": {"+2": 1, "+1": 0, "-2": 1, "-3": 0}, "capture_of_a_carrier": {"charge_before": 0, "captures": "hole", "zero_phonon_line_eV": 0.58, "relaxation_energy_eV": 0.27, "mean_phonon_energy_meV": 14, "huang_rhys_factor": 19.4, "classical_barrier_to_nonradiative_capture_eV": 0.09, "emission_peak_if_radiative_eV": 0.31, "emission_width_at_300_K_eV": 0.28}}, "ground_state": {"method": "r²SCAN+rVV10", "program": "our DFT code", "energy_above_hull_meV_per_atom": 0, "magnetic_order": "none"}, "notes_on_the_results": {"notes": ["Aligned by the mean electrostatic potential, HSE06's valence-band top lies 0.20 eV below r²SCAN+rVV10's, and its conduction-band bottom 0.13 eV above r²SCAN+rVV10's, whose gap is 0.76 eV with the supercell's settings. These values leave out spin–orbit coupling, which narrows the ground state's gap by 0.14 eV. Unless it is said below, a deep level stays put while those edges move, so its depth changes by that edge's shift.", "The level (+1/−2) takes more than one electron at once (negative U), and there the charge 0 lies 0.06 eV higher and −1 lies 0.15 eV higher.", "At a charge of +1, one Te atom nearby moves 2.7 Å, into the empty site, and then has 4 Te at 2.99 to 3.11 Å. At a charge of +2, with one unpaired electron and 73% of the atoms' spin on two Te, one Te atom nearby moves 2.9 Å, into the empty site, and then has 5 Te at 3.01 to 3.40 Å. At a charge of −2, with one unpaired electron and 55% of the atoms' spin on three Te, its 6 nearest Te (at first 3.01 Å away) move by up to 0.1 Å outwards and 0.1 Å inwards. At a charge of −3, its 6 nearest Te (at first 3.01 Å away) move about 0.05 Å outwards.", "At a charge of 0 the defect can capture a hole from the valence-band top, which frees 0.58 eV. The atoms then move, by 7.4 amu^½ Å in mass-weighted distance, and give 0.27 eV to phonons, so the emission peaks at 0.31 eV. Of that relaxation, 0.06 eV is the correction for the cell's size, mostly for the ions' polarisation beyond it. The motion and its forces are only those within the cell. By the forces that set off that motion, the phonons' mean energy is 14 meV, and so the Huang–Rhys factor is 19. That makes the band 0.14 eV wide at half its height in the cold, and 0.28 eV at 300 K. The two states' parabolas cross 0.09 eV up, which is the classical barrier to capture without light. Any error in HSE06's gap passes into these energies. This capture is at the level (+1/0), 0.58 eV above the valence-band top and 0.51 eV below the conduction-band bottom. That isn't among the levels above, since the state at a charge of 0 misses being stable by 0.06 eV where it comes nearest. In that state, with one unpaired electron and 63% of the atoms' spin on two Te, one Te atom nearby moves 2.9 Å, into the empty site, and then has 5 Te at 3.00 to 3.45 Å. Stiff modes rule the phonons' mean energy, so the Huang–Rhys factor is a lower bound. In our tests in GaN, this method's emission peaks were 0.15 to 0.9 eV too low.", "That near the valence-band top, and at so high a charge, (+2/+1) may not lie in the gap at all, given the error of the correction for the cell's size. That near the conduction-band bottom, and at so high a charge, (−2/−3) may not lie in the gap at all, given the error of the correction for the cell's size.", "At a charge of +3, where it isn't stable, the last carriers may be the band's own, which only so small a cell holds near the defect. The size correction reaches 1.5 eV, so the energy at a charge of −3 is less sure. The level (+2/+1) lies inside r²SCAN's own valence band, and would leave the gap if it moved with that edge to HSE06's. At a charge of +1 and +2 it has in effect become Te on In's site beside a vacancy of Te. No barrier to that change was calculated, so a plain vacancy may persist, with other levels. Only the nearest neighbours are listed, so longer bonds may be left out."], "on_the_method": {"known_error": "This sort of defect wasn't checked systematically, but donors' levels deeper than 0.1 eV were 0.4 eV from measured ones on average, and anion vacancies' 0.6 eV; formation energies were 0.5 eV off for Schottky and Frenkel pairs, nearly all in halides, and a like calculation of neutral oxygen vacancies was 0.8 eV off."}}, "run_times": {"this_property": ["Our DFT code, r²SCAN single point, 2 runs (10 atoms): 6 s (30 k-points) and 16 s (135 k-points) on 4 vCPUs (AMD EPYC).", "Our DFT code, r²SCAN single point with band energies (10 atoms, 80 k-points, bands at 131 k-points): 10 s on 16 vCPUs (AMD EPYC).", "Our DFT code, r²SCAN single point with band energies, 2 runs (10 atoms, 80 k-points): 12 s (bands at 35 k-points) and 12 s (bands at 30 k-points) on 4 vCPUs (AMD EPYC).", "Our DFT code, HSE06 single point with band energies (10 atoms, 48 k-points, bands at 5 k-points): 2.3 min on 16 vCPUs (AMD EPYC).", "Our DFT code, r²SCAN single point with band energies (10 atoms, 4×4×4 k-mesh, bands at 4 k-points): 12 s on 4 vCPUs (AMD EPYC).", "Our DFT code, r²SCAN DFPT Γ-point phonons, permittivity and Born charges with their ground state (10 atoms, 80 k-points, 7×7×7 k-mesh for the density and further k-points of its own for the field's response): 2.3 min on 16 vCPUs (AMD EPYC).", "pydefect, finite-size charge corrections, 34 runs: 1 to 3 s each on 4 vCPUs (AMD EPYC), summing to 72 s.", "Its runs, timed or not, include those on the perfect crystal, and any on an element, but not those behind its hull of competing phases."]}}